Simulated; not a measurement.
{"formula": "V7Ni6", "space_group": "R-3m", "property": "orbital make-up of the electronic states", "method": {"name": "r²SCAN, with Löwdin's projections of the states", "program": "our DFT code", "known_error": "In our tests on 61 crystals, our DFT code and VASP agreed within 0.05 eV on a centre and 1 point on a share nine times in ten, but another choice of orbitals often changes a share by 10 to 60% of itself, and typically moves a centre by 0.1 eV, or by 0.3 for an early metal's d and 0.7 for a metal's p."}, "notes": ["Our DFT code projects the states on free atoms' orbitals, made orthogonal by Löwdin's method, and our own script averages over energy, so counts and shares are approximate.", "A shell's centre is the mean energy of the middle 80% of its filled states, over all its element's atoms, and its marks are the means around their 10% and 90% points. Its count includes its share of the bonds, so a formally empty shell has one too.", "Energies are from the Fermi level, and states are counted down to −12 eV, or −17 for V 3d. A shell may have gaps between its marks, so its centre is a mean and needn't be a level. Weight in a distant band can pull a mark far out, and the centre too.", "Densities of states are of both spins, and are converged to about 5%, except beside narrow peaks and in dips. Those at the Fermi level are averaged over about 0.1 eV, so beside a steep edge they take in its tail.", "The rest of the states lies in shells that aren't named, such as most elements' outer s, or in no orbital, as between the atoms. Most metals' empty p shells aren't projected on, so their neighbours' counts and shares take in part of that weight.", "The remaining notes are on the crystal's structure and ground state.", "r²SCAN can give a metal moments that are too large, or that the real one lacks, and can choose the wrong order.", "r²SCAN's large moments on V made several metals' volumes over 5% too large in our tests."], "values": {"filled_shells": {"V 3d": {"electrons_per_atom": 4.0, "centre_eV": -1.83, "lower_mark_eV": -4.1, "upper_mark_eV": -0.3}, "Ni 3d": {"electrons_per_atom": 8.8, "centre_eV": -2.72, "lower_mark_eV": -4.2, "upper_mark_eV": -1.1}}, "states_at_the_fermi_level_per_eV_per_atom": 0.9, "mean_states_per_eV_per_atom_in_ranges_from_the_fermi_level": {"−1.5 to 0 eV": 1.24, "−0.3 to 0 eV": 0.98, "0 to 0.3 eV": 1.06, "0 to 1.5 eV": 1.11}, "shares_at_the_fermi_level_percent": {"V 3d": 64, "Ni 3d": 24, "the rest": 11}, "states_at_the_fermi_level_per_eV_per_atom_of_its_element": {"V 3d": 1.08, "Ni 3d": 0.48}}, "structure": {"cell": {"a": 4.665, "c": 25.034}, "sites": [["V", "3a", 0, 0, 0], ["V", "6c", 0, 0, 0.1639], ["V", "6c", 0, 0, 0.349], ["V", "6c", 0, 0, 0.4541], ["Ni", "18h", 0.1646, 0.8354, 0.7446]], "relaxed_in": "r²SCAN", "starting_structure": "a calculated one from the Open Quantum Materials Database"}, "ground_state": {"method": "r²SCAN", "program": "our DFT code", "energy_above_hull_meV_per_atom": 27, "magnetic_order": "antiferromagnetic"}, "notes_on_the_results": {"notes": ["Within 1.5 eV of the Fermi level the density of states, per eV and atom and averaged over about 0.1 eV, is highest (1.92) at −1.45 eV. Within 1.5 eV of the Fermi level it is lowest (0.77) at −0.10 eV."]}, "run_times": {"this_property": ["Our DFT code, r²SCAN single point with density of states (13 atoms, 9×9×9 k-mesh, 17×17×17 k-mesh for the density of states, spin-polarised): 6.8 min on 16 vCPUs (Intel Xeon)."]}}